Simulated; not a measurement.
{"material": "amorphous Si₁O₁.₄₅N₀.₃₆ on monolayer MoS₂", "family": "amorphous insulators on monolayer channels", "design": {"channel": "MoS2", "host": "Si", "guest": "Si", "share": 0.3, "nitrogen": 0.2}, "what": "one periodic stack of amorphous Si₁O₁.₄₅N₀.₃₆ and monolayer MoS₂, with two interfaces", "formula": "Mo12H8N18O71S24Si47", "method": "A stack is periodic, with one perfect trigonal prismatic sheet of 12 formula units between the two faces of a film of the insulator. The film was melted and quenched alone by the learned potential PET-MAD, with every mass set to 25 u, and four hydrogens on each face, which extra anions balance (two H₂O in an oxide). Restraints kept it within 21 Å, the anions apart, and each hydrogen on an anion near its face. That potential, with D3's dispersion, laid the sheet on the film and set the stack's height. Then r²SCAN+rVV10 relaxed its atoms for up to about eight steps at Γ, and r²SCAN at one other k-point lined up the sheet and the film's middle by the potentials at their atoms. The insulator's edges are medians over 6 cells of the glass alone, which PET-MAD quenched and r²SCAN relaxed. They are from PBE0 with 1/ε∞ of exact exchange, in one snapshot of PET-MAD's zero-point and 300 K vibrations. The sheet is cut from the 2H crystal, as r²SCAN+rVV10 relaxes that. Its edges are the free sheet's in HSE06, each moved as spin–orbit coupling moves r²SCAN's. The code is our DFT code, but for the crystal, the spin–orbit shifts and the glass's ε∞, which are VASP's.", "check_against_measurements": {"summary": "This method failed its check, against 20 barriers for holes by photoemission on MoS₂ and WS₂ of one or more layers. A change of insulator was 1.31 eV off (root mean square), where 0.5 was allowed and predicting no change gives 1.28. The values were 1.0 eV off, and the worst, one each of TiO₂ and ZnO, 2.5 eV. Three changes of channel on silica were 0.95 eV off, against 0.57. Six conduction edges by internal photoemission were from 0.4 eV too low to 1.4 eV too high. These figures are from before hydrogen was tethered to the anions in the melt. The channel's gap, which the barrier for electrons subtracts, is unchecked, as are the density, the permittivity and the bonds.", "properties": {}}, "caveats": ["The barriers rest on the dipoles of the film's faces, which the potential and the assumed amount of hydrogen set, and the standard errors leave that out. The potential feels no long-range field, and nothing keeps a film unpolarised. So a stack's barriers are for the film's middle, between faces whose own can differ by 2 eV. An insulator that is grown on a sheet may meet it quite differently, and its screening of the sheet's gap isn't included.", "A stack has a gap if r²SCAN gives it over 0.3 eV at its one k-point. The others are averaged in, and the mean is unsound if they are the majority.", "By our own rule, a cell is partly crystallised if its cations' strongest Bragg peak is over half a perfect crystal's. Glassy ones have 0.15 to 0.4 of it, and some lie between.", "The hybrid's gaps of these glasses can miss those of real films by about 2 eV either way. Silica's is 9.9 eV against a measured 8.9 (Afanas'ev and Stesmans, 2000).", "The quick quench leaves defects in some films, such as molecules of water, or silicon with under four anions."], "against_photoemission": "This very pair wasn't compared. In the check's SiO₂ on monolayer MoS₂, the insulator's conduction edge over the channel's valence edge is 1.41 eV above one group's measured value. In the check's SiO₂ on multilayer MoS₂, the insulator's conduction edge over the channel's valence edge is 0.97 eV above one group's measured value. Nitrogen moves the valence edge, and this design may miss by another amount.", "this_stack": {"electron_barrier_ev": 3.466, "hole_barrier_ev": 1.839, "r2scan_gap_at_one_k_point_ev": 0.781}, "mean_of_all_stacks": {"electron_barrier_ev": 2.884, "hole_barrier_ev": 2.424, "percent_with_a_gap": 75.0}, "partly_crystallised": false, "strongest_bragg_peak_of_the_cations": 0.233, "closest_pair_across_without_hydrogen": {"atoms": "S–O", "angstrom": 2.92}, "hydrogens_on_no_anion": 0, "quench_ps": 13.8, "structure_from_learned_potential": {"lattice_angstrom": [[11.0, 0.0, 0.0], [-5.5, 9.526, 0.0], [0.0, 0.0, 28.48]], "sites_fractional": [["Mo", 0.1924, 0.6883, 0.0614], ["S", 0.8597, 0.3537, 0.0076], ["S", 0.8594, 0.355, 0.1168], ["Mo", 0.3591, 0.0209, 0.0621], ["S", 0.0258, 0.6879, 0.0072], ["S", 0.0265, 0.6875, 0.1164], ["Mo", 0.1932, 0.1868, 0.0631], ["S", 0.8602, 0.8548, 0.0076], ["S", 0.8599, 0.8538, 0.1169], ["Mo", 0.3595, 0.5219, 0.0619], ["S", 0.0287, 0.1885, 0.0089], ["S", 0.026, 0.1877, 0.1173], ["Mo", 0.5259, 0.8551, 0.0616], ["S", 0.1924, 0.5206, 0.0074], ["S", 0.1933, 0.5237, 0.1162], ["Mo", 0.5272, 0.3539, 0.0621], ["S", 0.1924, 0.0213, 0.0079], ["S", 0.1925, 0.0197, 0.1171], ["Mo", 0.6935, 0.6879, 0.062], ["S", 0.3591, 0.3535, 0.008], ["S", 0.3613, 0.3561, 0.1166], ["Mo", 0.8602, 0.0208, 0.0624], ["S", 0.5267, 0.688, 0.0073], ["S", 0.5264, 0.6891, 0.1163], ["Mo", 0.6929, 0.1881, 0.0622], ["S", 0.3593, 0.8553, 0.007], ["S", 0.3583, 0.8541, 0.1162], ["Mo", 0.8603, 0.521, 0.0619], ["S", 0.5263, 0.1874, 0.0076], ["S", 0.5258, 0.1871, 0.1167], ["Mo", 0.0263, 0.8538, 0.0622], ["S", 0.6934, 0.5208, 0.0075], ["S", 0.6943, 0.5213, 0.1165], ["Mo", 0.0263, 0.3546, 0.0624], ["S", 0.6946, 0.0225, 0.0078], ["S", 0.6932, 0.0217, 0.1163], ["Si", 0.6138, 0.5231, 0.7086], ["Si", 0.1165, 0.5201, 0.6982], ["Si", 0.0062, 0.6576, 0.331], ["O", 0.3518, 0.4443, 0.3991], ["Si", 0.5232, 0.9653, 0.3382], ["Si", 0.2531, 0.1347, 0.2687], ["Si", 0.3163, 0.2028, 0.6177], ["O", 0.4989, 0.7028, 0.2744], ["N", 0.0837, 0.8753, 0.6023], ["O", 0.5006, 0.6885, 0.4396], ["O", 0.9664, 0.1685, 0.7567], ["N", 0.2245, 0.3878, 0.216], ["Si", 0.5603, 0.3318, 0.4496], ["Si", 0.0446, 0.7038, 0.738], ["Si", 0.1772, 0.9964, 0.7781], ["O", 0.8541, 0.311, 0.3509], ["O", 0.0421, 0.9992, 0.7974], ["O", 0.2461, 0.5898, 0.7392], ["N", 0.1876, 0.197, 0.4443], ["Si", 0.1725, 0.9977, 0.555], ["O", 0.158, 0.959, 0.4991], ["Si", 0.6015, 0.8677, 0.2569], ["O", 0.9926, 0.543, 0.7569], ["N", 0.4787, 0.1046, 0.7429], ["N", 0.5831, 0.2348, 0.8178], ["O", 0.6886, 0.9507, 0.4948], ["O", 0.4264, 0.2014, 0.6596], ["O", 0.3489, 0.3597, 0.6096], ["O", 0.7475, 0.6708, 0.699], ["N", 0.7857, 0.27, 0.768], ["O", 0.8562, 0.6171, 0.3541], ["Si", 0.7101, 0.2911, 0.371], ["Si", 0.846, 0.0778, 0.4895], ["N", 0.0766, 0.6635, 0.6808], ["N", 0.1176, 0.1176, 0.5456], ["Si", 0.0315, 0.9743, 0.6357], ["O", 0.3307, 0.1048, 0.5777], ["O", 0.8544, 0.2026, 0.4558], ["O", 0.4764, 0.8422, 0.3759], ["O", 0.2494, 0.6695, 0.4284], ["Si", 0.6026, 0.3111, 0.6472], ["O", 0.9042, 0.6941, 0.7646], ["O", 0.4515, 0.9005, 0.4625], ["O", 0.9959, 0.6393, 0.2743], ["O", 0.3098, 0.5461, 0.5709], ["Si", 0.4183, 0.7733, 0.4267], ["Si", 0.6331, 0.2643, 0.7477], ["O", 0.2972, 0.0614, 0.8179], ["O", 0.087, 0.3079, 0.6009], ["O", 0.5695, 0.4838, 0.4507], ["O", 0.5448, 0.9338, 0.2181], ["O", 0.8008, 0.8913, 0.7523], ["Si", 0.84, 0.3408, 0.4669], ["Si", 0.106, 0.0793, 0.4842], ["O", 0.9349, 0.0044, 0.4743], ["O", 0.164, 0.8473, 0.762], ["O", 0.8934, 0.1555, 0.5404], ["O", 0.4634, 0.8004, 0.544], ["O", 0.6402, 0.9681, 0.3027], ["O", 0.4418, 0.7142, 0.8781], ["Si", 0.7526, 0.2949, 0.8263], ["O", 0.5637, 0.0744, 0.5361], ["O", 0.3795, 0.9127, 0.3065], ["O", 0.5281, 0.2744, 0.503], ["Si", 0.025, 0.3987, 0.3499], ["O", 0.1727, 0.1226, 0.6464], ["O", 0.6918, 0.6038, 0.2864], ["O", 0.1271, 0.1656, 0.2791], ["O", 0.1231, 0.8237, 0.3426], ["O", 0.3226, 0.1167, 0.3245], ["O", 0.0672, 0.5627, 0.3514], ["O", 0.7266, 0.8665, 0.6626], ["N", 0.4706, 0.7936, 0.6881], ["O", 0.0895, 0.3462, 0.3893], ["N", 0.2476, 0.5139, 0.6621], ["O", 0.0727, 0.3724, 0.2985], ["Si", 0.6115, 0.6593, 0.2532], ["Si", 0.8733, 0.2253, 0.7292], ["O", 0.9848, 0.3579, 0.6971], ["O", 0.1966, 0.4396, 0.472], ["N", 0.7139, 0.3353, 0.4293], ["N", 0.6693, 0.4421, 0.7486], ["Si", 0.5073, 0.5576, 0.4161], ["O", 0.4794, 0.5499, 0.7176], ["Si", 0.8343, 0.5255, 0.7763], ["Si", 0.1767, 0.3347, 0.2727], ["Si", 0.4518, 0.0753, 0.805], ["O", 0.7157, 0.823, 0.2351], ["Si", 0.404, 0.8661, 0.6483], ["O", 0.8279, 0.0171, 0.8305], ["N", 0.5662, 0.1257, 0.3588], ["Si", 0.6907, 0.5478, 0.3395], ["N", 0.2763, 0.7644, 0.607], ["Si", 0.0089, 0.157, 0.5749], ["O", 0.9734, 0.8983, 0.6855], ["O", 0.6228, 0.2905, 0.5929], ["Si", 0.8047, 0.0847, 0.8776], ["O", 0.9316, 0.0261, 0.6121], ["Si", 0.4704, 0.2117, 0.3578], ["O", 0.4379, 0.2303, 0.4116], ["N", 0.4487, 0.9304, 0.8238], ["Si", 0.2474, 0.9324, 0.3098], ["Si", 0.6218, 0.2404, 0.5392], ["Si", 0.3833, 0.4008, 0.2285], ["Si", 0.5095, 0.8768, 0.8635], ["Si", 0.3774, 0.6156, 0.7029], ["O", 0.1952, 0.9675, 0.261], ["O", 0.6464, 0.9663, 0.8955], ["Si", 0.2464, 0.4303, 0.612], ["O", 0.827, 0.4681, 0.8295], ["Si", 0.9122, 0.0218, 0.7841], ["O", 0.6776, 0.2743, 0.6871], ["O", 0.7532, 0.0853, 0.7014], ["Si", 0.1592, 0.796, 0.6377], ["Si", 0.3054, 0.6871, 0.5597], ["Si", 0.3544, 0.0702, 0.703], ["O", 0.3467, 0.4018, 0.2862], ["O", 0.9868, 0.4863, 0.4595], ["O", 0.5643, 0.9902, 0.6342], ["O", 0.5311, 0.5354, 0.2138], ["N", 0.6198, 0.3683, 0.3424], ["O", 0.9146, 0.1017, 0.9173], ["O", 0.6131, 0.61, 0.3711], ["O", 0.8105, 0.232, 0.8664], ["O", 0.2342, 0.0883, 0.7299], ["Si", 0.5419, 0.9348, 0.5104], ["Si", 0.8109, 0.833, 0.7017], ["Si", 0.2036, 0.3451, 0.4278], ["O", 0.1895, 0.6485, 0.5187], ["O", 0.599, 0.4526, 0.6568], ["N", 0.3758, 0.2396, 0.2294], ["Si", 0.6396, 0.9433, 0.675], ["O", 0.1891, 0.2088, 0.8902], ["N", 0.2986, 0.9274, 0.6696], ["O", 0.7819, 0.3325, 0.52], ["Si", 0.1544, 0.5601, 0.4699], ["H", 0.9352, 0.6644, 0.2579], ["H", 0.166, 0.357, 0.1866], ["H", 0.5513, 0.9139, 0.1856], ["H", 0.4055, 0.1975, 0.2033], ["H", 0.26, 0.2588, 0.9136], ["H", 0.2285, 0.168, 0.8693], ["H", 0.0125, 0.1367, 0.908], ["H", 0.3607, 0.6531, 0.8595]]}, "structure_after_r2scan": {"lattice_angstrom": [[11.0, 0.0, 0.0], [-5.5, 9.526, 0.0], [0.0, 0.0, 28.48]], "sites_fractional": [["Mo", 0.2333, 0.7202, 0.0588], ["S", 0.9003, 0.3862, 0.0046], ["S", 0.9009, 0.3876, 0.1144], ["Mo", 0.4007, 0.0541, 0.0594], ["S", 0.0665, 0.7202, 0.0041], ["S", 0.0671, 0.7203, 0.114], ["Mo", 0.2339, 0.2201, 0.0597], ["S", 0.9004, 0.8874, 0.0043], ["S", 0.9006, 0.8867, 0.1143], ["Mo", 0.4005, 0.5542, 0.0595], ["S", 0.0683, 0.221, 0.0053], ["S", 0.0664, 0.2195, 0.1142], ["Mo", 0.5673, 0.8872, 0.0594], ["S", 0.2338, 0.5533, 0.0043], ["S", 0.2341, 0.5554, 0.114], ["Mo", 0.5675, 0.3873, 0.0596], ["S", 0.234, 0.0539, 0.0046], ["S", 0.2332, 0.0526, 0.1142], ["Mo", 0.734, 0.7206, 0.0594], ["S", 0.4003, 0.387, 0.0047], ["S", 0.4001, 0.387, 0.1143], ["Mo", 0.9002, 0.0534, 0.0594], ["S", 0.5674, 0.7207, 0.0045], ["S", 0.5673, 0.7208, 0.1143], ["Mo", 0.7338, 0.2204, 0.0598], ["S", 0.4011, 0.8878, 0.0042], ["S", 0.3993, 0.8863, 0.1137], ["Mo", 0.9004, 0.5536, 0.0593], ["S", 0.5678, 0.2208, 0.0047], ["S", 0.5668, 0.2203, 0.1146], ["Mo", 0.0668, 0.8867, 0.0592], ["S", 0.7335, 0.5535, 0.0046], ["S", 0.7346, 0.5542, 0.1143], ["Mo", 0.0674, 0.3874, 0.0596], ["S", 0.7337, 0.0541, 0.0052], ["S", 0.734, 0.0535, 0.1145], ["Si", 0.6012, 0.5153, 0.7086], ["Si", 0.1016, 0.511, 0.7026], ["Si", 0.9986, 0.6492, 0.3314], ["O", 0.3398, 0.439, 0.3989], ["Si", 0.5132, 0.9565, 0.3367], ["Si", 0.2462, 0.1265, 0.266], ["Si", 0.3013, 0.1962, 0.6198], ["O", 0.4918, 0.694, 0.2729], ["N", 0.072, 0.8694, 0.6044], ["O", 0.4933, 0.6831, 0.4382], ["O", 0.9486, 0.1572, 0.7634], ["N", 0.2247, 0.3886, 0.2162], ["Si", 0.5472, 0.3217, 0.4471], ["Si", 0.0329, 0.6944, 0.7394], ["Si", 0.1694, 0.9875, 0.7799], ["O", 0.8475, 0.3032, 0.3499], ["O", 0.0326, 0.9876, 0.7993], ["O", 0.2359, 0.5804, 0.742], ["N", 0.1839, 0.194, 0.4469], ["Si", 0.1593, 0.9911, 0.5571], ["O", 0.148, 0.9547, 0.5011], ["Si", 0.5944, 0.8595, 0.256], ["O", 0.9874, 0.5324, 0.7572], ["N", 0.4758, 0.111, 0.7455], ["N", 0.5667, 0.2075, 0.8379], ["O", 0.6786, 0.9427, 0.4958], ["O", 0.4162, 0.1983, 0.6608], ["O", 0.3333, 0.3528, 0.612], ["O", 0.7367, 0.6627, 0.7009], ["N", 0.7693, 0.27, 0.7682], ["O", 0.8486, 0.6095, 0.3542], ["Si", 0.7025, 0.2828, 0.3694], ["Si", 0.8354, 0.0713, 0.4906], ["N", 0.0663, 0.6573, 0.6827], ["N", 0.1041, 0.1109, 0.5475], ["Si", 0.0183, 0.9668, 0.638], ["O", 0.3171, 0.0992, 0.5798], ["O", 0.8424, 0.1945, 0.4563], ["O", 0.4629, 0.8341, 0.3749], ["O", 0.24, 0.6631, 0.4294], ["Si", 0.5878, 0.3075, 0.6438], ["O", 0.8906, 0.676, 0.7661], ["O", 0.4449, 0.8956, 0.4616], ["O", 0.9883, 0.6272, 0.2748], ["O", 0.2946, 0.539, 0.5728], ["Si", 0.4088, 0.7664, 0.4262], ["Si", 0.6311, 0.261, 0.7374], ["O", 0.2891, 0.0503, 0.8194], ["O", 0.0716, 0.301, 0.6027], ["O", 0.558, 0.4743, 0.4491], ["O", 0.5381, 0.9267, 0.2175], ["O", 0.7896, 0.8803, 0.7554], ["Si", 0.8277, 0.3332, 0.4662], ["Si", 0.0976, 0.0756, 0.4861], ["O", 0.9269, 0.0013, 0.4749], ["O", 0.1514, 0.8376, 0.763], ["O", 0.8809, 0.1481, 0.5415], ["O", 0.4493, 0.7911, 0.5434], ["O", 0.6318, 0.9587, 0.302], ["O", 0.4316, 0.7267, 0.8879], ["Si", 0.7347, 0.2837, 0.8296], ["O", 0.5506, 0.0654, 0.5364], ["O", 0.3709, 0.9044, 0.304], ["O", 0.5106, 0.2595, 0.4998], ["Si", 0.0188, 0.3914, 0.3505], ["O", 0.1597, 0.1147, 0.6492], ["O", 0.6879, 0.5989, 0.2859], ["O", 0.1232, 0.161, 0.2771], ["O", 0.1154, 0.8166, 0.3412], ["O", 0.3153, 0.109, 0.3218], ["O", 0.0601, 0.5553, 0.3524], ["O", 0.7174, 0.8609, 0.6657], ["N", 0.4586, 0.7856, 0.6898], ["O", 0.0779, 0.3364, 0.3908], ["N", 0.232, 0.5063, 0.6644], ["O", 0.0729, 0.3681, 0.2998], ["Si", 0.6078, 0.6535, 0.2525], ["Si", 0.8611, 0.2147, 0.7336], ["O", 0.974, 0.3446, 0.7011], ["O", 0.187, 0.434, 0.4729], ["N", 0.7027, 0.3265, 0.4277], ["N", 0.6561, 0.4284, 0.7471], ["Si", 0.4969, 0.5501, 0.4149], ["O", 0.4666, 0.5403, 0.7178], ["Si", 0.8227, 0.506, 0.776], ["Si", 0.176, 0.3318, 0.2728], ["Si", 0.4483, 0.0696, 0.8093], ["O", 0.711, 0.8177, 0.235], ["Si", 0.3951, 0.8601, 0.6496], ["O", 0.8163, 0.9952, 0.8358], ["N", 0.5578, 0.1184, 0.3561], ["Si", 0.6836, 0.5405, 0.3389], ["N", 0.2671, 0.7612, 0.6081], ["Si", 0.995, 0.1499, 0.5769], ["O", 0.9626, 0.891, 0.6881], ["O", 0.6025, 0.2868, 0.5895], ["Si", 0.7994, 0.0828, 0.8785], ["O", 0.9192, 0.0197, 0.6144], ["Si", 0.4634, 0.2054, 0.3551], ["O", 0.4261, 0.2224, 0.4084], ["N", 0.4367, 0.9124, 0.8191], ["Si", 0.2384, 0.9235, 0.3077], ["Si", 0.6054, 0.2309, 0.5369], ["Si", 0.3815, 0.3959, 0.2278], ["Si", 0.5003, 0.8806, 0.8643], ["Si", 0.3637, 0.6071, 0.7045], ["O", 0.1864, 0.9588, 0.2588], ["O", 0.6364, 0.9801, 0.8958], ["Si", 0.2308, 0.4239, 0.6142], ["O", 0.811, 0.4581, 0.8303], ["Si", 0.9, 0.0076, 0.7885], ["O", 0.671, 0.2674, 0.6803], ["O", 0.7368, 0.0757, 0.7064], ["Si", 0.1498, 0.7912, 0.6399], ["Si", 0.2921, 0.6805, 0.5609], ["Si", 0.3475, 0.0663, 0.7053], ["O", 0.3454, 0.3951, 0.2857], ["O", 0.9758, 0.4784, 0.4594], ["O", 0.5566, 0.9834, 0.6363], ["O", 0.5299, 0.5298, 0.213], ["N", 0.6136, 0.3612, 0.3403], ["O", 0.9052, 0.0992, 0.9201], ["O", 0.6019, 0.6001, 0.3696], ["O", 0.8269, 0.2344, 0.8613], ["O", 0.2258, 0.0814, 0.7321], ["Si", 0.5308, 0.9264, 0.5104], ["Si", 0.8003, 0.8248, 0.7045], ["Si", 0.1946, 0.3386, 0.4291], ["O", 0.1758, 0.6408, 0.5197], ["O", 0.5907, 0.4502, 0.6559], ["N", 0.3701, 0.233, 0.2272], ["Si", 0.6272, 0.9339, 0.6782], ["O", 0.1662, 0.1523, 0.8937], ["N", 0.2921, 0.9238, 0.6715], ["O", 0.7664, 0.3246, 0.5188], ["Si", 0.1434, 0.5536, 0.4707], ["H", 0.9272, 0.65, 0.2575], ["H", 0.1664, 0.3634, 0.1868], ["H", 0.5098, 0.8848, 0.1869], ["H", 0.4099, 0.1953, 0.2029], ["H", 0.2512, 0.2312, 0.9056], ["H", 0.1984, 0.1082, 0.8714], ["H", 0.9976, 0.1159, 0.9101], ["H", 0.3457, 0.6599, 0.8724]]}, "definitions": "The barrier for holes is the channel's valence edge less the insulator's, and that for electrons is the insulator's conduction edge less the channel's. By our own rule, the glass's valence edge passes over one filled level for every 20 anions, which in oxides usually puts it 0.2 to 0.7 eV under the highest, and with nitrogen can put it further. Its conduction edge passes over up to as many empty levels that are spread over fewer than ten atoms.", "run_times": ["r²SCAN and HSE06 on the channel in our DFT code, 2 runs (3 to 12 atoms): 8 to 30 s each on 16 vCPUs (AMD EPYC, Intel Xeon).", "melt, quench and vibrations of the glass with PET-MAD, 6 runs (121 atoms): 1,526 to 1,768 s each on 4 vCPUs (Intel Xeon).", "r²SCAN relaxation of the glass in our DFT code, 6 runs (121 atoms): 119 to 493 s each on 16 vCPUs (AMD EPYC, Intel Xeon).", "levels of the glass in our DFT code, once with HSE06 and twice with dielectric-dependent PBE0, 6 runs (121 atoms): 172 to 542 s each on 16 vCPUs (AMD EPYC, Intel Xeon).", "melt and quench of the film with PET-MAD, 16 runs (144 atoms): 1,155 to 2,619 s each on 4 vCPUs (AMD EPYC, Intel Xeon).", "relaxation of the sheet on the film with PET-MAD and D3, 16 runs (180 atoms): 398 to 888 s each on 4 vCPUs (AMD EPYC).", "r²SCAN+rVV10 relaxation of the stack in our DFT code, 16 runs (180 atoms): 59 to 148 s each on 16 vCPUs (AMD EPYC, Intel Xeon)."]}